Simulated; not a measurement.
{"formula": "Tm5Ir4Ge10", "space_group": "P4/mbm", "property": "orbital make-up of the electronic states", "method": {"name": "r²SCAN, with Löwdin's projections of the states", "program": "our DFT code", "known_error": "In our tests on 61 crystals, our DFT code and VASP agreed within 0.05 eV on a centre and 1 point on a share nine times in ten, but another choice of orbitals often changes a share by 10 to 60% of itself, and typically moves a centre by 0.1 eV, or by 0.3 for an early metal's d and 0.7 for a metal's p."}, "notes": ["Our DFT code projects the states on free atoms' orbitals, made orthogonal by Löwdin's method, and our own script averages over energy, so counts and shares are approximate.", "A shell's centre is the mean energy of the middle 80% of its filled states, over all its element's atoms, and its marks are the means around their 10% and 90% points. Its count includes its share of the bonds, so a formally empty shell has one too.", "Energies are from the Fermi level, and states are counted down to −12 eV, or −17 for Tm 5d, Ge 4s and Ge 4p. A shell may have gaps between its marks, so its centre is a mean and needn't be a level. Weight in a distant band can pull a mark far out, and the centre too.", "Densities of states are of both spins, and are converged to about 5%, except beside narrow peaks and in dips. Those at the Fermi level are averaged over about 0.1 eV, so beside a steep edge they take in its tail.", "The rest of the states lies in shells that aren't named, such as most elements' outer s, or in no orbital, as between the atoms. Most metals' empty p shells aren't projected on, so their neighbours' counts and shares take in part of that weight.", "The d shell of Tm is wide enough to take in part of the neighbours' states, so its weight in the filled states and at the Fermi level can be too high.", "These states are calculated without spin–orbit coupling, which would split Ir 5d.", "The remaining notes are on the crystal's structure and ground state.", "Tm is calculated as trivalent, with its 4f electrons held in the core, so their moment and levels are left out. Its PAW file is pslibrary's, regenerated with an added f projector that was set by agreement with VASP.", "The ground state's values with spin–orbit coupling are our DFT code's without it, plus the changes that VASP finds in r²SCAN, since our DFT code can't add it with our PAW files that hold 4f electrons in the core."], "structure": {"cell": {"a": 12.879, "c": 4.271}, "sites": [["Tm", "2a", 0, 0, 0], ["Tm", "4h", 0.1155, 0.6155, 0.5], ["Tm", "4h", 0.3273, 0.8273, 0.5], ["Ir", "8i", 0.0193, 0.246, 0], ["Ge", "4g", 0.4331, 0.9331, 0], ["Ge", "8i", 0.1647, 0.7997, 0], ["Ge", "8j", 0.0063, 0.1546, 0.5]], "relaxed_in": "r²SCAN", "starting_structure": "a calculated one from the Materials Project"}, "values": {"filled_shells": {"Tm 5d": {"electrons_per_atom": 2.1, "centre_eV": -3.16, "lower_mark_eV": -9.1, "upper_mark_eV": -0.5}, "Ir 5d": {"electrons_per_atom": 8.1, "centre_eV": -3.39, "lower_mark_eV": -5.6, "upper_mark_eV": -1.3}, "Ge 4s": {"electrons_per_atom": 1.4, "centre_eV": -9.13, "lower_mark_eV": -11.4, "upper_mark_eV": -3.9}, "Ge 4p": {"electrons_per_atom": 2.8, "centre_eV": -3.6, "lower_mark_eV": -7.5, "upper_mark_eV": -0.9}}, "states_at_the_fermi_level_per_eV_per_atom": 0.33, "mean_states_per_eV_per_atom_in_ranges_from_the_fermi_level": {"−1.5 to 0 eV": 0.47, "−0.3 to 0 eV": 0.35, "0 to 0.3 eV": 0.34, "0 to 1.5 eV": 0.26}, "shares_at_the_fermi_level_percent": {"Ge 4p": 36, "Tm 5d": 30, "Ir 5d": 23, "Ge 4s": 4, "the rest": 7}, "states_at_the_fermi_level_per_eV_per_atom_of_its_element": {"Tm 5d": 0.38, "Ir 5d": 0.36, "Ge 4s": 0.028, "Ge 4p": 0.23}}, "ground_state": {"method": "r²SCAN", "program": "our DFT code", "energy_above_hull_meV_per_atom": 0, "magnetic_order_without_4f_moments": "none"}, "notes_on_the_results": {"notes": ["Within 1.5 eV of the Fermi level the density of states, per eV and atom and averaged over about 0.1 eV, is highest (0.69) at the lower end of that range. Within 1.5 eV of the Fermi level it is lowest (0.17) at +0.95 eV."]}, "run_times": {"this_property": ["Our DFT code, r²SCAN single point with density of states (38 atoms, 72 k-points, 375-point k-mesh for the density of states): 10 min on 16 vCPUs (Intel Xeon)."]}}